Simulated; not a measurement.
{"formula": "CuNi2(PO4)2", "space_group": "P2_1/c", "property": "effective masses", "method": {"name": "r²SCAN+U without spin–orbit coupling or phonons, as the bare bands' conductivity masses, averaged over each edge's carriers at 300 K", "program": "The DFT code and BoltzTraP2 26.3.1"}, "notes": ["A carrier's mass is the harmonic mean over directions.", "The distance to the next band is the least at one k-point, among the states within 0.1 eV of the edge.", "A density-of-states mass is that of one band with both spins which would hold as many carriers.", "The moments are held in their order, which a real crystal may have lost at 300 K. Another order, even of nearly the same energy, can halve or double a heavy mass.", "These masses can depend strongly on the U, and with the same U two codes differed by a quarter in one of our tests. Real carriers in such a crystal may hop as small polarons, which are left out.", "Coordinates of k are in the reciprocal axes of the conventional cell.", "The remaining notes are on the crystal's structure and ground state.", "r²SCAN+U can choose the wrong magnetic order, or give one to a crystal that really has none."], "caution": "Some of these results are doubtful; see the notes after them.", "values": {"electron_mass_mₑ": 6.6, "electron_masses_by_direction_mₑ": {"at 12° from the normal to the bc plane": 3.7, "along b": 6.5, "at 12° from c": 30}, "electron_density_of_states_mass_mₑ": 6.4, "effective_density_of_conduction_states_at_300_K_per_cm3": 4e+20, "conduction_bottom_at": "near k = (0.11, 0, −0.33)", "distance_to_the_next_conduction_band_of_its_spin_eV": 0.0, "distance_to_the_conduction_bottom_of_the_other_spin_eV": 1.6, "hole_mass_mₑ": 5.1, "hole_masses_by_direction_mₑ": {"along b": 3.0, "at 26° from the normal to the ab plane": 5.1, "at 26° from a": 19}, "hole_density_of_states_mass_mₑ": 3.9, "effective_density_of_valence_states_at_300_K_per_cm3": 1.9e+20, "valence_top_at": "zone-boundary point k = (0.5, 0, 0)", "distance_to_the_next_valence_band_of_its_spin_eV": 0.05, "distance_to_the_valence_top_of_the_other_spin_eV": 0.21}, "structure": {"cell": {"a": 4.669, "b": 9.453, "c": 7.889, "beta": 125.62}, "sites": [["Cu", "2a", 0, 0, 0], ["Ni", "4e", 0.1762, 0.1246, 0.6489], ["P", "4e", 0.3415, 0.6776, 0.3503], ["O", "4e", 0.0826, 0.584, 0.1599], ["O", "4e", 0.2196, 0.6699, 0.8258], ["O", "4e", 0.2962, 0.1748, 0.1163], ["O", "4e", 0.3875, 0.6121, 0.5458]], "relaxed_in": "r²SCAN+U (U = 2.4 eV on Ni)", "starting_structure": "a calculated one from the Materials Project"}, "ground_state": {"method": "r²SCAN+U", "program": "dft", "energy_above_hull_meV_per_atom": 0, "magnetic_order": "ferrimagnetic"}, "notes_on_the_results": {"notes": ["HSE06 puts the conduction bottom near k = (0.17, 0, −0.52), so the electrons' masses may differ from these.", "HSE06 puts the valence top near k = (0, 0.33, 0), so the holes' masses may differ from these.", "The gap of these bands, 1.70 eV, is well under HSE06's, 3.92, but HSE06 can overstate the gaps of such compounds, so either may be the nearer.", "The remaining notes are on the crystal's structure and ground state.", "The crystal has moments on Cu, which has no U, and in our tests on such compounds the gap in r²SCAN+U was typically a third of HSE06's."], "on_the_method": {"known_error": "We have no test on magnets or on bands as narrow as its electrons' and holes', whose masses depend strongly on the functional and the U, and whose real carriers often hop as small polarons."}}, "run_times": {"this_property": ["r²SCAN+U single point with band energies, 7 runs (26 atoms, 128 k-points, spin-polarised): from 70 s (bands at 51 k-points) to 2.4 min (bands at 320 k-points) on 16 vCPUs (AMD EPYC), summing to 12 min.", "BoltzTraP2, band interpolation and Boltzmann transport (26 atoms, 12 bands, 598 irreducible k-points): 33 s on 4 vCPUs (AMD EPYC).", "Together these used 3.2 vCPU-hours."]}}